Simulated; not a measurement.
{"formula": "HfCo5", "space_group": "F-43m", "property": "magnetic moments under pressure", "method": {"name": "r²SCAN, from cells of slightly less and more volume with the shape and atoms relaxed, at 0 K", "program": "dft", "known_error": "In our tests of r²SCAN on three strongly magnetic metals, the net moment's fall with pressure was within 12% of the measured one in two of them, but three times too small in YFe₂, and in 29 crystals whose d ln m/d ln V was 1 or more, another meta-GGA found no magnetic order in half, and typically differed by a factor of two in the rest."}, "notes": ["The values leave out spin–orbit coupling.", "The remaining notes are on the crystal's structure and ground state.", "r²SCAN puts the magnetic metals Cr, Fe and Co too low in energy beside many of their compounds, so one that has been made can seem unstable, most of all where that element is among its competing phases.", "r²SCAN can give a metal moments that are too large, or that the real one lacks, and can choose the wrong order."], "structure": {"cell": {"a": 6.691}, "sites": [["Hf", "4a", 0, 0, 0], ["Co", "4c", 0.25, 0.25, 0.25], ["Co", "16e", 0.6249, 0.6249, 0.6249]], "relaxed_in": "r²SCAN", "starting_structure": "a calculated one from the Alexandria database"}, "values": {"log_moment_slope_with_log_volume": 0.82, "hydrostatic_bulk_modulus_GPa": 182}, "ground_state": {"method": "r²SCAN", "program": "dft", "energy_above_hull_meV_per_atom": 45, "magnetic_order": "ferromagnetic"}, "notes_on_the_results": {"notes": ["With 2% less and more volume (steps of 0.02 in ln V), and the shape and atoms relaxed, in the same magnetic order, the pressure changes by +3.81 and −3.47 GPa, which is a bulk modulus of 182 GPa.", "The integral of the spin density's size, which is 1.69 μB per atom, changes by −1.62% when squeezed and by +1.66% when stretched, so d ln m/d ln V is 0.82. The net moment changes by −0.118 and +0.123 μB per formula unit."]}, "run_times": {"this_property": ["r²SCAN relaxation in a fixed cell, 3 runs (6 atoms, 11×11×11 k-mesh, spin-polarised, 3 steps): 10 to 16 s each on 16 vCPUs (AMD EPYC), summing to 40 s."]}}